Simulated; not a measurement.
{"formula": "Ti5S8", "space_group": "Pm", "property": "orbital make-up of the electronic states", "method": {"name": "r²SCAN+rVV10, with Löwdin's projections of the states", "program": "our DFT code", "known_error": "In our tests on 61 crystals, our DFT code and VASP agreed within 0.05 eV on a centre and 1 point on a share nine times in ten, but another choice of orbitals often changes a share by 10 to 60% of itself, and typically moves a centre by 0.1 eV, or by 0.3 for an early metal's d and 0.7 for a metal's p."}, "notes": ["Our DFT code projects the states on free atoms' orbitals, made orthogonal by Löwdin's method, and our own script averages over energy, so counts and shares are approximate.", "A shell's centre is the mean energy of the middle 80% of its filled states, over all its element's atoms, and its marks are the means around their 10% and 90% points. Its count includes its share of the bonds, so a formally empty shell has one too.", "Energies are from the Fermi level, and states are counted down to −17 eV. A shell may have gaps between its marks, so its centre is a mean and needn't be a level. Weight in a distant band can pull a mark far out, and the centre too.", "Densities of states are of both spins, and are converged to about 5%, except beside narrow peaks and in dips. Those at the Fermi level are averaged over about 0.1 eV, so beside a steep edge they take in its tail.", "The rest of the states lies in shells that aren't named, such as most elements' outer s, or in no orbital, as between the atoms. Most metals' empty p shells aren't projected on, so their neighbours' counts and shares take in part of that weight.", "The remaining notes are on the crystal's structure and ground state.", "Without a U, r²SCAN+rVV10 can turn an insulating sulfide or selenide with moments into a metal, as r²SCAN did GaV₄S₈ in our tests, though most such metals had no gap in HSE06 either.", "r²SCAN+rVV10 can give a metal moments that are too large, or that the real one lacks, and can choose the wrong order."], "caution": "The crystal's structure or ground state is in some doubt; see the notes after the results.", "structure": {"cell": {"a": 5.927, "b": 3.416, "c": 11.743, "beta": 99.18}, "sites": [["Ti", "1a", 0, 0, 0], ["Ti", "1a", 0.0859, 0, 0.2673], ["Ti", "1a", 0.5053, 0, 0.5077], ["Ti", "1b", 0.4862, 0.5, 0.0019], ["Ti", "1b", 1.0026, 0.5, 0.4997], ["S", "1a", 0.2038, 0, 0.6216], ["S", "1a", 0.3668, 0, 0.1296], ["S", "1a", 0.6228, 0, 0.8857], ["S", "1a", 0.7835, 0, 0.3767], ["S", "1b", 0.122, 0.5, 0.8796], ["S", "1b", 0.3051, 0.5, 0.377], ["S", "1b", 0.7089, 0.5, 0.6257], ["S", "1b", 0.8693, 0.5, 0.1319]], "relaxed_in": "r²SCAN+rVV10", "starting_structure": "a calculated one from the Alexandria database"}, "values": {"filled_shells": {"Ti 3d": {"electrons_per_atom": 2.8, "centre_eV": -3.34, "lower_mark_eV": null, "upper_mark_eV": -0.3}, "S 3p": {"electrons_per_atom": 4.6, "centre_eV": -4.0, "lower_mark_eV": -6.1, "upper_mark_eV": -2.2}}, "states_at_the_fermi_level_per_eV_per_atom": 0.46, "mean_states_per_eV_per_atom_in_ranges_from_the_fermi_level": {"−1.5 to 0 eV": 0.23, "−0.3 to 0 eV": 0.5, "0 to 0.3 eV": 0.73, "0 to 1.5 eV": 0.95}, "shares_at_the_fermi_level_percent": {"Ti 3d": 80, "S 3p": 15, "the rest": 5}, "states_at_the_fermi_level_per_eV_per_atom_of_its_element": {"Ti 3d": 0.97, "S 3p": 0.11}}, "ground_state": {"method": "r²SCAN+rVV10", "program": "our DFT code", "energy_above_hull_meV_per_atom": 41, "magnetic_order": "antiferromagnetic"}, "notes_on_the_results": {"notes": ["Part of Ti 3d lies far down, among the s bands, which pull its lower mark down to −8.3 eV, so that isn't given as a value.", "Within 1.5 eV of the Fermi level the density of states, per eV and atom and averaged over about 0.1 eV, is highest (1.50) at +1.30 eV. Within 1.5 eV of the Fermi level it is lowest (0.017) at −1.05 eV.", "The remaining notes are on the crystal's structure and ground state.", "Another structure of this formula, one from the Materials Project in space group C2/m, lies 37 meV per atom below the crystal."]}, "run_times": {"this_property": ["Our DFT code, r²SCAN+rVV10 single point with density of states (26 atoms, 90 k-points, 660-point k-mesh for the density of states, spin-polarised): 4.7 min on 16 vCPUs (AMD EPYC)."]}}